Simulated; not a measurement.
{"title": "Dissociative adsorption, on bare TiN(100): AlMe₂Cl monomer dissociates at its bond to Me", "sort": "dissociative adsorption", "process": "Steps of this sort occur in chemical vapour and atomic layer deposition. These molecules and this surface are one of many combinations that were calculated for comparison, and need not be a working process.", "equation": "AlMe₂Cl → AlMeCl* + Me*", "notation": "A star marks what is bound to the surface. Me is methyl. AlMe₂Cl arrives as a monomer. Such compounds can form dimers or chains, and the energies leave out what it takes to part those.", "surface": "bare TiN(100)", "molecules": ["AlMe₂Cl, chlorodimethylaluminium (DMAC)"], "series": [{"series": "on several surfaces: AlMe₂Cl monomer dissociates at its bond to Me", "what_changes": "the surface", "here": "bare TiN(100)"}, {"series": "on bare TiN(100): a precursor of Al dissociates at its bond to Me", "what_changes": "the rest of the precursor", "here": "AlMe₂Cl monomer"}], "method": {"slab": "The slab was cut from the bulk crystal, with 4 atomic layers. The lowest 2 are held at the bulk's places. The cell has r²SCAN+rVV10's own lattice constants. For this record DFT relaxed all but the 52 held atoms of the slab's 104 (Ti₅₂N₅₂), in a periodic cell of 10.77 by 10.77 Å at 90° (1.16 nm²) that is 22.5 Å high.", "dft": "Plane-wave PAW DFT in our DFT code, with a cutoff of 510 eV (around which the plane waves fade out), a 3×3 mesh of k-points centred on Γ, Gaussian smearing of 0.2 eV and a dipole correction. Each gas is one molecule in a box, at the same cutoff. Structures were converged on r²SCAN+rVV10's own forces, to 0.03 eV/Å unless a doubt says otherwise, by our optimiser, in which a learned potential only chooses the next point. Each energy is then a single point with a search for lower electronic states, magnetic ones included. The values in rev-vdW-DF2 and RPBE are such single points on r²SCAN+rVV10's structures, and not those methods' own minima or saddles. RPBE has no dispersion term, so can put a state that dispersion binds, as it does a large adsorbed molecule, far too high.", "search": "Paths were searched with the potential PET-MAD (PET-MAD-S 1.6, learned from r²SCAN without spin), with D3(BJ) added. From 6 choices of reacting atoms it relaxed 256 poses with the bonds half made, tried to climb from 43 of them to saddles, and drove the bonds from 20 other starts, and found 21 paths, repeats included. The choices were of these sorts: with the molecule's Al brought to an N atom bonded to five Ti, and its C to a Ti atom bonded to five N; over one Ti atom; with the molecule's Al brought to a Ti atom bonded to five N, and its C to a Ti atom bonded to five N. A second learned potential made 158 further searches for saddles and relaxed 200 poses of the adsorbed gas. The path that is given began as the second potential's proposal. 9 of the lowest paths were then tried in DFT. The record gives one that runs downhill from the gas if there is one, and otherwise the lowest, preferring those without side reactions. Each saddle has a negative curvature in DFT, and was followed down on both sides. A lower path, or another reaction altogether, may exist. Any barrier between the gas and the path's start wasn't searched for in DFT.", "zero_point_terms": "They are harmonic, from the vibrations of 16 atoms at and around the reacting bonds, with all the others held. Each is for r²SCAN+rVV10's own states, and needn't suit a method whose value is between others.", "warnings": "The optimiser's points go through the program's interface for dynamics, which can warn of a trajectory's energy whenever the search jumps to an unrelated structure. A real change of electronic state at a given structure shows against its single point, and is then listed as a doubt."}, "known_errors": ["This sort of step missed our check against measurements. Against 10 barriers from the gas to the dissociation of H₂, CH₄ and NH₃ on elemental metals, derived from experiments, r²SCAN+rVV10 was off by 0.34 eV on average (55% of their mean size), and too low in 9. Of 24 differences over 0.3 eV between those cases, r²SCAN+rVV10 had the right sign in 24, and was off by 0.26 eV (35%) on average. Most of the references are for a rigid face, where ours relaxes. That of H₂ on Ru is on the way in from the gas, where ours is a later saddle. No precursor was checked.", "In 97 random steps of this kind, searched with one potential, a second search with twice the tries found a path more than 0.1 eV lower, or one with no barrier, in 16, where barriers averaged 0.9 eV. Three slower ones hadn't ended, and neither search can find a mechanism that wasn't among its routes.", "On our structures, mostly of non-metals, VASP's single points repeated 133 of r²SCAN+rVV10's barriers to 0.008 eV on average (1% of their mean size), and 159 reaction energies to 0.012 eV (1%). A finer k-mesh moved such values by under 0.01 eV on average (under 1%), and by 0.17 eV at most.", "Reactions weren't tested so.", "Energies are electronic ones, extrapolated to no smearing, with no zero-point, thermal or entropy terms and no spin–orbit coupling. They hold for this slab and coverage, and the slab's size wasn't varied for this case."], "doubts": ["Some of these results are doubtful; see the notes after them."], "reacting_bonds": {"site_and_mechanism": "over one Ti atom", "bonds_to_break": ["Al105–C106"], "pairs_that_the_search_drew_together": ["Al105–Ti82", "C106–Ti82"]}, "outcome": "One saddle was found on the path.", "values": [{"quantity": "barrier", "definition": "The energy of the saddle less that of the path's start.", "eV": {"r²SCAN+rVV10": 1.9, "rev-vdW-DF2": 1.81, "RPBE": 1.8}, "agreement": "The slab's 2 methods with dispersion span 0.09 eV, or 5% of r²SCAN+rVV10's value.", "zero_point_term_to_add_eV": {"r²SCAN+rVV10": -0.04}}, {"quantity": "saddle's energy from the gas", "definition": "The energy of the saddle less that of the reactants apart. It's negative where the saddle lies below the gas's level.", "eV": {"rev-vdW-DF2": -0.23, "RPBE": 1.01}, "zero_point_term_to_add_eV": {"r²SCAN+rVV10": 0.02}}, {"quantity": "reverse barrier", "definition": "The energy of the saddle less that of the path's end.", "eV": {"r²SCAN+rVV10": 0.05, "rev-vdW-DF2": 0.03, "RPBE": 0.03}, "agreement": "The slab's 2 methods with dispersion span 0.02 eV.", "zero_point_term_to_add_eV": {"r²SCAN+rVV10": -0.01}}, {"quantity": "adsorption energy", "definition": "The energy of the path's start less that of the reactants apart. It's negative where the gas binds, before it reacts. Only places near the reacting sites were searched.", "eV": {"r²SCAN+rVV10": -2.41, "rev-vdW-DF2": -2.04, "RPBE": -0.8}, "agreement": "The slab's 2 methods with dispersion agree on the sign, and span 0.37 eV, or 15% of r²SCAN+rVV10's value. RPBE, without dispersion, has the same sign as r²SCAN+rVV10.", "zero_point_term_to_add_eV": {"r²SCAN+rVV10": 0.07}}, {"quantity": "reaction energy", "definition": "The energy of the path's end less that of the reactants apart. It's negative where the step releases energy. The product is the minimum in which this path ends, and may not be the lowest.", "eV": {"rev-vdW-DF2": -0.25, "RPBE": 0.98}, "zero_point_term_to_add_eV": {"r²SCAN+rVV10": 0.03}}, {"quantity": "reaction energy to the lowest product found", "definition": "The same equation's energy, to the lowest product of a separate search over sites and conformers, which a learned potential proposed and DFT relaxed. No path to that product was calculated. This case's series take this value. Its route or site, before it relaxed: with the molecule's Al brought to a Ti atom bonded to five N, and its C to a Ti atom bonded to five N. In it Ti82 is bonded to N94, N69, N103, N95 and N104; Ti86 is bonded to N99, N93, N95, C106, N94 and N73; Al105 is bonded to N104, C110 and Cl114; C106 is bonded to H109, H108, H107 and Ti86.", "eV": {"r²SCAN+rVV10": -1.13, "rev-vdW-DF2": -0.76, "RPBE": 0.43}, "agreement": "The slab's 2 methods with dispersion agree on the sign, and span 0.37 eV, or 33% of r²SCAN+rVV10's value. RPBE, without dispersion, has the opposite sign to r²SCAN+rVV10."}], "rate_constants": {"about": "log₁₀ of rates in s⁻¹ over one saddle at one site, by harmonic transition-state theory. Each takes its method's energies, and r²SCAN+rVV10's quantum vibrations of the atoms that the zero-point terms cover, with those under 50 cm⁻¹ raised to that. The spread is that of the methods with dispersion. It isn't the whole error, since tunnelling, other paths, anharmonic motion and the other atoms' entropy are left out. None is given where a barrier is too low for the theory, or from a molecule that the method binds by under 3kT. They haven't been checked against measurements, and aren't rates of growth or etching.", "tables": [{"of": "From the path's start over the saddle. The molecule can desorb instead, so this doesn't rank gases by how readily they react.", "rates": [{"celsius": 100, "log10_per_second": {"r²SCAN+rVV10": -12.2, "rev-vdW-DF2": -11.1, "RPBE": -11.0}, "spread_in_decades": 1.1}, {"celsius": 200, "log10_per_second": {"r²SCAN+rVV10": -6.9, "rev-vdW-DF2": -6.0, "RPBE": -5.9}, "spread_in_decades": 0.9}, {"celsius": 300, "log10_per_second": {"r²SCAN+rVV10": -3.4, "rev-vdW-DF2": -2.6, "RPBE": -2.5}, "spread_in_decades": 0.8}, {"celsius": 400, "log10_per_second": {"r²SCAN+rVV10": -0.9, "rev-vdW-DF2": -0.3, "RPBE": -0.2}, "spread_in_decades": 0.6}]}]}, "notes": ["rev-vdW-DF2's values are less sure, since the program warned of the path's start, the saddle and the path's end (density in vacuum).", "RPBE's values are less sure, since the program warned of the path's start, the saddle and the path's end (density in vacuum)."], "states": {"about": "All of these are r²SCAN+rVV10's, unless a key names another method. An atom's number is its place in the cell, and a bonded neighbour is any atom within about 1.3 times the sum of the covalent radii, which at a saddle can be a mere contact. Energies count from the surface before the step, with any arriving gas far away. An imaginary wavenumber is from DFT's curvature along a direction that the optimiser's model gave, so its size is a lower limit. Where a molecule has no bound empty level, its LUMO is a state of its box. A d band's centre is taken from 10 eV below the Fermi level to 5 eV above. The dipole is the whole cell's, and is positive where its positive end is on top.", "in_order": [{"state": "the surface before the step", "is": "a minimum", "bonded_neighbours_Å": {"Ti82": "N69 2.00, N104 2.12, N95 2.12, N103 2.12, N94 2.12"}, "bader_charges_e": {"Ti82": 1.84}, "work_function_eV": 2.79, "d_band_centres_from_the_fermi_level_eV": {"Ti82": 0.6}, "dipole_e_Å": -0.14}, {"state": "the arriving gas", "is": "a molecule of AlC₂H₆Cl", "lengths_Å": {"Al105–C106": 1.94}, "bonded_neighbours_Å": {"Al105": "C110 1.94, C106 1.94, Cl114 2.11", "C106": "H109 1.09, H108 1.09, H107 1.09, Al105 1.94"}, "bader_charges_e": {"Al105": 2.36, "C106": -0.77}, "homo_lumo_gap_eV": {"r²SCAN+rVV10": 5.82}}, {"state": "the path's start", "is": "a minimum", "energy_eV": -2.41, "lengths_Å": {"Al105–C106": 1.96, "Al105–Ti82": 3.12, "C106–Ti82": 3.36}, "bonded_neighbours_Å": {"Ti82": "N69 2.00, N104 2.05, N103 2.12, N95 2.13, N94 2.20", "Al105": "N94 1.92, C106 1.96, C110 1.99, Cl114 2.23", "C106": "H108 1.10, H107 1.10, H109 1.10, Al105 1.96"}, "bader_charges_e": {"Ti82": 1.82, "Al105": 2.42, "C106": -0.73, "sum over the atoms from the gas": 0.01}, "work_function_eV": 3.29, "dipole_e_Å": -0.49, "other_bonds_since_the_reactants": "Ti80–Cl114, Ti86–C110 and N94–Al105 formed"}, {"state": "the saddle", "is": "a saddle", "lengths_Å": {"Al105–C106": 3.23, "Al105–Ti82": 3.46, "C106–Ti82": 2.19}, "imaginary_wavenumber_per_cm": 132, "bonded_neighbours_Å": {"Ti82": "N104 2.06, N103 2.11, N95 2.16, N94 2.23, N69 2.26, C106 2.19", "Al105": "N94 1.90, N93 2.35, C110 1.95, Cl114 2.14", "C106": "H107 1.10, H109 1.10, H108 1.10, Ti82 2.19"}, "bader_charges_e": {"Ti82": 1.95, "Al105": 2.38, "C106": -0.41, "sum over the atoms from the gas": 0.22}, "work_function_eV": 3.36, "dipole_e_Å": -0.53, "other_bonds_since_the_reactants": "Ti80–Cl114, N93–Al105 and N94–Al105 formed"}, {"state": "the path's end", "is": "a minimum", "lengths_Å": {"Al105–C106": 3.59, "Al105–Ti82": 3.68, "C106–Ti82": 2.17}, "bonded_neighbours_Å": {"Ti82": "N104 2.07, N103 2.10, N95 2.17, N94 2.25, N69 2.28, C106 2.17", "Al105": "C110 1.95, N94 2.01, N93 2.03, Cl114 2.15", "C106": "H107 1.10, H109 1.10, H108 1.10, Ti82 2.17"}, "bader_charges_e": {"Ti82": 1.95, "Al105": 2.4, "C106": -0.41, "sum over the atoms from the gas": 0.26}, "work_function_eV": 3.45, "dipole_e_Å": -0.6, "other_bonds_since_the_reactants": "Ti80–Cl114, N93–Al105 and N94–Al105 formed"}]}, "structures": {"about": "Positions in Å of the reacting groups and the atoms that hold them, with the vacuum along +z. The slab is periodic in its plane, so two bonded atoms may be printed a cell apart. The minima and saddles are r²SCAN+rVV10's.", "the path's start": "N69 9.95 4.14 10.24; Ti80 10.77 -0.09 12.32; Ti82 9.92 4.21 12.24; Ti86 12.51 2.50 12.31; N93 12.86 0.40 12.37; N94 10.35 2.08 12.52; N95 12.01 4.57 12.37; N103 7.86 3.74 12.36; N104 9.52 6.22 12.40; Al105 10.62 2.10 14.42; C106 9.20 3.10 15.33; H107 9.39 3.08 16.41; H108 8.19 2.70 15.18; H109 9.15 4.16 15.05; C110 12.44 2.73 14.94; H111 12.55 2.15 15.87; H112 12.38 3.78 15.21; H113 13.40 2.59 14.44; Cl114 10.60 -0.07 14.94", "the saddle": "N69 9.95 4.13 10.26; Ti80 10.69 -0.18 12.23; Ti82 9.92 4.19 12.52; Ti86 12.58 2.62 12.21; N93 12.77 0.47 12.54; N94 10.40 2.02 12.57; N95 12.04 4.59 12.35; N103 7.87 3.72 12.37; N104 9.52 6.21 12.37; Al105 11.36 1.49 14.12; C106 9.81 4.26 14.70; H107 10.69 4.72 15.15; H108 9.63 3.30 15.22; H109 8.95 4.89 14.97; C110 12.64 2.55 15.14; H111 12.12 2.88 16.05; H112 13.03 3.46 14.68; H113 13.48 1.93 15.43; Cl114 10.46 -0.19 15.09", "the path's end": "N69 9.95 4.13 10.26; Ti80 10.64 -0.18 12.22; Ti82 9.92 4.18 12.54; Ti86 12.56 2.67 12.20; N93 12.76 0.47 12.59; N94 10.44 2.00 12.59; N95 12.04 4.60 12.35; N103 7.88 3.72 12.37; N104 9.52 6.21 12.37; Al105 11.62 1.29 14.05; C106 9.79 4.31 14.70; H107 10.70 4.75 15.13; H108 9.63 3.33 15.18; H109 8.95 4.94 14.99; C110 12.67 2.54 15.12; H111 12.06 2.81 15.99; H112 12.96 3.49 14.66; H113 13.58 2.05 15.46; Cl114 10.55 -0.27 15.06"}, "notes_on_the_results": {"doubts": ["The program warned of the electronic state or energy of the lowest product (density in vacuum).", "The program warned of the lowest product in rev-vdW-DF2 (density in vacuum).", "The program warned of the lowest product in RPBE (density in vacuum).", "The program warned of the electronic state or energy of the path's start (density in vacuum).", "The program warned of the electronic state or energy of the saddle (density in vacuum).", "The program warned of the electronic state or energy of the path's end (density in vacuum)."]}, "run_times": ["search for the step's paths with the learned potential PET-MAD and D3(BJ) (114 atoms): 3,946 s on 16 vCPUs (Intel Xeon).", "first guesses at the step's saddles with the learned potential PET-MAD and D3(BJ) (114 atoms): 397 s on 16 vCPUs (AMD EPYC).", "searches for saddles and their ends with a learned potential, and not DFT, 3 runs (114 atoms): 27 to 203 s each on one shared H100.", "turning groups about their bonds, with no energies: 3 s on 4 vCPUs (AMD EPYC).", "relaxations with a learned potential, and not DFT, 2 runs (114 atoms): 26 to 62 s each on one shared H100.", "checks of the proposed structures with the learned potential PET-MAD and D3(BJ), 2 runs (114 atoms): 27 to 88 s each on 8 vCPUs (Intel Xeon).", "r²SCAN+rVV10 relaxation in our DFT code, with the learned potential PET-MAD choosing the steps, 5 runs (104 to 114 atoms): 142 to 497 s each on 16 vCPUs (AMD EPYC, Intel Xeon).", "r²SCAN+rVV10 single point in our DFT code, with a search for lower electronic states, 8 runs (104 to 114 atoms): 535 to 960 s each on 16 vCPUs (AMD EPYC, Intel Xeon, Intel Xeon 6975P-C).", "r²SCAN+rVV10 relaxation of a molecule in our DFT code, with the learned potential PET-MAD choosing the steps (10 atoms): 19 s on 8 vCPUs (AMD EPYC).", "r²SCAN+rVV10 single point of a molecule in our DFT code, with a search for lower electronic states (10 atoms): 23 s on 8 vCPUs (AMD EPYC).", "r²SCAN+rVV10 search for saddles and their ends in our DFT code, with the learned potential PET-MAD choosing the steps (114 atoms): 4,988 s on 16 vCPUs (AMD EPYC).", "search for the lowest product with the learned potential PET-MAD and D3(BJ) (114 atoms): 188 s on 16 vCPUs (Intel Xeon).", "rev-vdW-DF2 single point in our DFT code, with a search for lower electronic states, 2 runs (104 to 114 atoms): 383 to 488 s each on 16 vCPUs (AMD EPYC).", "RPBE single point in our DFT code, with a search for lower electronic states, 2 runs (104 to 114 atoms): 362 to 519 s each on 16 vCPUs (AMD EPYC, Intel Xeon 6975P-C).", "rev-vdW-DF2 single point of a molecule in our DFT code, with a search for lower electronic states (10 atoms): 29 s on 8 vCPUs (Intel Xeon).", "RPBE single point of a molecule in our DFT code, with a search for lower electronic states (10 atoms): 15 s on 8 vCPUs (Intel Xeon).", "rev-vdW-DF2 single points on 3 structures in our DFT code, with a search for lower electronic states (114 atoms): 907 s on 16 vCPUs (AMD EPYC).", "RPBE single points on 3 structures in our DFT code, with a search for lower electronic states (114 atoms): 1,334 s on 16 vCPUs (AMD EPYC).", "r²SCAN+rVV10 force constants by finite differences in our DFT code, 4 runs (104 to 114 atoms): 924 to 6,076 s each on 16 vCPUs (AMD EPYC, Intel Xeon).", "r²SCAN+rVV10 force constants by finite differences in our DFT code (10 atoms): 357 s on 8 vCPUs (Intel Xeon)."]}